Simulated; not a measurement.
{"formula": "AmN", "space_group": "Fm-3m", "property": "orbital make-up of the electronic states", "method": {"name": "r²SCAN, with Löwdin's projections of the states", "program": "our DFT code", "known_error": "In our tests on 61 crystals, our DFT code and VASP agreed within 0.05 eV on a centre and 1 point on a share nine times in ten, but another choice of orbitals often changes a share by 10 to 60% of itself, and typically moves a centre by 0.1 eV, or by 0.3 for an early metal's d and 0.7 for a metal's p."}, "notes": ["Our DFT code projects the states on free atoms' orbitals, made orthogonal by Löwdin's method, and our own script averages over energy, so counts and shares are approximate.", "A shell's centre is the mean energy of the middle 80% of its filled states, over all its element's atoms, and its marks are the means around their 10% and 90% points. Its count includes its share of the bonds, so a formally empty shell has one too.", "What a shell has below the lowest energy that is counted, as in the 2s bands of N, O and F, is left out, so its count can be short.", "Energies are from the Fermi level, and states are counted down to −12 eV. A shell may have gaps between its marks, so its centre is a mean and needn't be a level. Weight in a distant band can pull a mark far out, and the centre too.", "In reality the 5f states of Am are much changed by spin–orbit coupling and by correlation, which are left out, so their figures are only a rough guide.", "Densities of states are of both spins, and are converged to about 5%, except beside narrow peaks and in dips. Those at the Fermi level are averaged over about 0.1 eV, so beside a steep edge they take in its tail.", "The rest of the states lies in shells that aren't named, such as most elements' outer s, or in no orbital, as between the atoms. Most metals' empty p shells aren't projected on, so their neighbours' counts and shares take in part of that weight.", "The d shell of Am is wide enough to take in part of the neighbours' states, so its weight in the filled states and at the Fermi level can be too high.", "The remaining notes are on the crystal's structure and ground state.", "Rough estimates, from structures that learned potentials relaxed, put some other structures of this formula higher, and DFT didn't calculate them.", "Nearly all the compounds of Am from which the hull is built are copies of like elements' compounds, so a missing competing phase is likelier than usual.", "A partly filled 5f shell has several states in r²SCAN, and a calculation can end in one that is up to 0.1 eV per atom above the lowest, with another gap and another ranking of the magnetic orders. In our tests, r²SCAN's volumes for metals with moments on americium ran from 4 to 15% too large. In our tests against measurement, r²SCAN bound trivalent americium too weakly, by about 0.8 eV for each Am atom, and tetravalent by 0.4. So it can make americium divalent where it really isn't.", "The ground state's moments on americium are the spins alone, without the orbital moments that spin–orbit coupling brings. In trivalent americium, the usual kind, the orbital moment cancels the spin, so americium may really have no moment.", "DFT can miss strong correlation in the 5f bands of americium, so the real states at the Fermi level may be quite different.", "r²SCAN can give a metal moments that are too large, or that the real one lacks, and can choose the wrong order."], "caution": "The crystal's structure or ground state is in some doubt; see the notes after the results.", "values": {"filled_shells": {"Am 6d": {"electrons_per_atom": 1.4, "centre_eV": -2.6, "lower_mark_eV": -4.2, "upper_mark_eV": -0.8}, "Am 5f": {"electrons_per_atom": 6.3, "centre_eV": -0.72, "lower_mark_eV": -1.9, "upper_mark_eV": -0.2}, "N 2p": {"electrons_per_atom": 3.8, "centre_eV": -2.68, "lower_mark_eV": -4.0, "upper_mark_eV": -1.6}}, "states_at_the_fermi_level_per_eV_per_atom": 1.02, "mean_states_per_eV_per_atom_in_ranges_from_the_fermi_level": {"−1.5 to 0 eV": 2.06, "−0.3 to 0 eV": 1.72, "0 to 0.3 eV": 0.72, "0 to 1.5 eV": 0.39}, "shares_at_the_fermi_level_percent": {"Am 5f": 79, "Am 6d": 11, "N 2p": 9, "the rest": 2}, "states_at_the_fermi_level_per_eV_per_atom_of_its_element": {"Am 6d": 0.21, "Am 5f": 1.61, "N 2p": 0.18}}, "structure": {"cell": {"a": 5.003}, "sites": [["Am", "4a", 0, 0, 0], ["N", "4b", 0.5, 0.5, 0.5]], "relaxed_in": "r²SCAN", "starting_structure": "a guess, made by putting other elements into another crystal's structure, with its cell estimated from like compounds, by learned potentials and a fit to DFT's volumes"}, "ground_state": {"method": "r²SCAN", "program": "our DFT code", "energy_above_hull_meV_per_atom": 0, "magnetic_order": "ferromagnetic", "kind_of_order_is_decided_in_this_method": false}, "notes_on_the_results": {"notes": ["Within 1.5 eV of the Fermi level the density of states, per eV and atom and averaged over about 0.1 eV, is highest (4.24) at −0.95 eV. It stays above half of that from −1.08 to −0.23 eV. Within 1.5 eV of the Fermi level it is lowest (0.22) at +1.30 eV.", "The remaining notes are on the crystal's structure and ground state.", "Spin–orbit coupling takes the ground state's density of states at the Fermi level from 1.02 to 1.44 per eV per atom. So large a change may come from a sharp peak, and is then unreliable.", "Its orders lie further apart than couplings of spins could put them, mostly by their fillings of the 5f orbitals, so the order is in doubt."]}, "run_times": {"this_property": ["Our DFT code, r²SCAN single point with density of states (2 atoms, 12×12×12 k-mesh, 23×23×23 k-mesh for the density of states, spin-polarised): 24 s on 4 vCPUs (Intel Xeon)."]}}